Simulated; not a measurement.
{"formula": "K2PtTe2", "space_group": "Immm", "property": "surface energy and band edges", "of": {"face": "(0 1 1)", "termination": "K, with Te at 0.44 Å beneath it as cut"}, "method": {"name": "r²SCAN+rVV10 on a slab, with HSE06 for the band edges that are marked so", "program": "dft", "known_error": "In our tests on ten faces, ionisation energies were on average 0.4 eV off in HSE06 and 0.8 in r²SCAN, and up to 1.1 and 1.7 too low (MgO), and seven faces' affinities 0.3 and 0.4 eV off on average, and up to 0.9 and 1.2; the surface energy is untested."}, "notes": ["The cut breaks 15.7 K–Te (3.61 Å) bonds per nm², for the two new faces together.", "The slab is bare and stoichiometric. A learned potential (PET-OMat) chose its cut and starting positions, from which r²SCAN+rVV10 relaxed it, with its middle held. A reconstruction may have been missed.", "The values leave out spin–orbit coupling.", "The remaining notes are on the crystal's structure and ground state.", "Without spin–orbit coupling, a narrow gap in r²SCAN+rVV10 of a compound of Sb, Te, Hg or Tl can be too wide as well as too narrow."], "structure": {"cell": {"a": 3.968, "b": 7.862, "c": 10.181}, "sites": [["K", "4i", 0, 0, 0.2946], ["Pt", "2b", 0, 0.5, 0.5], ["Te", "4g", 0, 0.2234, 0]], "relaxed_in": "r²SCAN+rVV10", "starting_structure": "a calculated one from the Materials Project", "slab": {"atoms": 20, "thickness_A": 24.9, "surface_cell": {"a": 3.97, "b": 6.73, "gamma": 72.9}}}, "values": {"surface_energy_J_per_m2": 0.29, "ionisation_energy_eV": 3.57, "electron_affinity_eV": 2.57, "ionisation_energy_hse06_eV": 3.88, "electron_affinity_hse06_eV": 2.36, "gap_at_face_eV": 1.0, "tensile_surface_stress_averaged_over_directions_N_per_m": 0.3, "outer_atoms_move_out_from_slab_middle_A": {"K": -0.16}}, "ground_state": {"method": "r²SCAN+rVV10", "program": "dft", "energy_above_hull_meV_per_atom": 0, "magnetic_order": "none"}, "run_times": {"this_property": ["The learned potential PET-OMat, first guess at the structure, which DFT may not use (5 atoms): 8 s on 4 vCPUs (Intel Xeon).", "The learned potential PET-OMat, screening and relaxations of candidate slabs, 3 runs (at most 128 atoms): from 22 s (1 face) to 81 s (13 faces) on 16 vCPUs, summing to 2.1 min.", "r²SCAN+rVV10 relaxation in a fixed cell (15 atoms, 15 k-points, cell with vacuum, 4 steps): 20 s on 4 vCPUs (AMD EPYC 9R45).", "r²SCAN+rVV10 relaxation in a fixed cell (20 atoms, 15 k-points, cell with vacuum, 2 steps): 19 s on 16 vCPUs (AMD EPYC).", "r²SCAN+rVV10 single point, 4 runs: from 6 s (5 atoms, 72 k-points) to 25 s (20 atoms, 18 k-points, cell with vacuum) on 4 vCPUs, summing to 56 s.", "r²SCAN+rVV10 single point with band energies, 3 runs (cell with vacuum): from 17 s (20 atoms, 18 k-points, bands at 26 k-points) to 40 s (20 atoms, 18 k-points, bands at 32 k-points) on 16 vCPUs (Intel Xeon), summing to 94 s.", "r²SCAN+rVV10 single point with band energies (5 atoms, 135 k-points, bands at 1 k-point): 8 s on 4 vCPUs (Intel Xeon).", "HSE06 single point with band energies (5 atoms, 135 k-points, bands at 4 k-points): 26 s on 16 vCPUs (AMD EPYC).", "r²SCAN+rVV10 single point, 6 runs: from 15 s (5 atoms, 90 k-points) to 66 s (20 atoms, 18 k-points, cell with vacuum) on 4 vCPUs (Intel Xeon), summing to 3.5 min.", "r²SCAN+rVV10 single point, 2 runs (24 k-points, cell with vacuum): 14 s (20 atoms) and 29 s (30 atoms) on 16 vCPUs (Intel Xeon).", "HSE06 single point, 3 runs (cell with vacuum): from 15 s (15 atoms, 8 k-points) to 2.2 min (20 atoms, 10 k-points) on 16 vCPUs, summing to 2.8 min.", "r²SCAN+rVV10 relaxation in a fixed cell, 4 runs (cell with vacuum): from 12 s (15 atoms, 15 k-points, 4 steps) to 28 s (20 atoms, 10 k-points, 5 steps) on 16 vCPUs, summing to 80 s.", "r²SCAN+rVV10 single point with band energies (5 atoms, 60 k-points, bands at 1 k-point): 7 s on 4 vCPUs (Intel Xeon Platinum 8488C).", "Together these used 2.8 vCPU-hours.", "These runs were for 3 cuts of its faces together."]}}